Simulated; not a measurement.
{"formula": "BiInSe2", "space_group": "R3m", "property": "Bader charges", "method": {"name": "r²SCAN+rVV10, with Bader's analysis of the density", "program": "our DFT code", "known_error": "In our tests on over 100 crystals, our DFT code's and VASP's mean charges of an element differed by 0.01 e in the median, and by about 0.3 e at most, in perchlorates, where our DFT code's match a calculation with all the electrons."}, "notes": ["Sites are numbered by element in the order of the structure's list, and are given only where an element's atoms differ by 0.05 e or more.", "A Bader charge is not an oxidation state: in a salt it's usually smaller, and in an alloy it also counts how the atoms share the space.", "Our own script averages the atoms' charges, and gives any maximum of the density on a bond between two like atoms of a non-metal or metalloid to those atoms.", "The values leave out spin–orbit coupling.", "The remaining notes are on the crystal's structure and ground state.", "The ground state's two gaps alone don't show whether spin–orbit coupling has inverted the bands.", "Without spin–orbit coupling, the gap in r²SCAN+rVV10 of a compound of Pb, Bi or Po can be far wider than the real one, as it is in PbTe and Bi₂Te₃.", "With spin–orbit coupling a gap in r²SCAN+rVV10 is usually too narrow, unless the bands are inverted, so it needn't be nearer the real one than the gap without."], "values": {"mean_charges_e": {"Bi": 1.09, "In": 0.62, "Se": -0.86}, "charges_of_unlike_sites_e": {"Se1": -0.79, "Se2": -0.92}, "mean_basin_volumes_Å3": {"Bi": 24.0, "In": 29.4, "Se": 31.8}}, "structure": {"cell": {"a": 4.157, "c": 23.44}, "sites": [["Bi", "3a", 0, 0, 0], ["In", "3a", 0, 0, 0.1759], ["Se", "3a", 0, 0, 0.4023], ["Se", "3a", 0, 0, 0.5879]], "relaxed_in": "r²SCAN+rVV10", "starting_structure": "a calculated one from the Alexandria database"}, "ground_state": {"method": "r²SCAN+rVV10", "program": "our DFT code", "energy_above_hull_meV_per_atom": 115, "magnetic_order": "none"}, "notes_on_the_results": {"notes": ["The remaining notes are on the crystal's structure and ground state.", "Another structure of this formula, one built by analogy with a form of TlBiSe₂, in space group R-3m, lies 26 meV per atom below the crystal."]}, "run_times": {"this_property": ["Our DFT code, r²SCAN+rVV10 single point with Bader charges (4 atoms, 392 k-points): 15 s on 4 vCPUs (AMD EPYC)."]}}